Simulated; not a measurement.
{"formula": "Al2O3", "crystal": "Al2O3", "space_group": "R-3c", "property": "how much a point defect lowers the lattice thermal conductivity", "of": {"defect": "Ce on Al's site", "site": "12c (0, 0, 0.1482)", "charge": 1, "unpaired_electrons": 0, "guest's_distance_from_that_site_in_r²SCAN_Å": 0.41, "masses_amu": {"Ce": 140.1, "Al": 27.0}, "1e20_per_cm3_as_percent_of_the_atoms": 0.085}, "series": ["Defects on Al's site in Al2O3, at a charge of +1, as scatterers of heat", "Ce on Al's site in Al2O3, at each charge, as a scatterer of heat", "Ce on Al's site in different crystals, at a charge of +1, as a scatterer of heat"], "method": {"programs": "VASP 6.6.1 for the forces, phono3py 4.13 for three-phonon scattering and the Boltzmann equation, FourPhonon 1.3 for four-phonon scattering, and our own scripts for the sum over the three lowest branches, isotope scattering (by Tamura's formula), relaxations, force constants and T-matrix", "steps": ["The defect's spin and starting structure were taken from a separate search of ours in VASP, among several structures. By that search's energies in r²SCAN, set against HSE06's band edges, this is its stable charge for Fermi levels from 0 to 4.24 eV above the valence-band top, in a gap of 8.11 eV.", "It was relaxed in r²SCAN in supercells of 80 and 160 sites, and from r²SCAN's structure in HSE06 and in PBEsol in 80, each at that method's own lattice constants, in a uniform background charge. Its distances and stretching constants are given for the large supercell in r²SCAN, and for the small one in the other two.", "In each of those, force constants were calculated for the guest and its first neighbours, and for any far-moved or spin-bearing atoms and their neighbours, by moves of ±0.02 Å, with symmetry used for equivalent atoms. In r²SCAN's small supercell that was done for the nearest 20 atoms, out to about the second neighbours, and every method takes the outer ones' part from there. HSE06 and PBEsol take the change from the small supercell to the large one from r²SCAN. Further out, to about 8 Å, the change in the force constants comes from the defect's strain and the pure crystal's third-order constants.", "Each phonon's rate of scattering is the T-matrix's, which holds to all orders for one defect in an endless crystal (after Mingo and others, 2010). It's averaged over the defect's orientations, multiplied by the concentration, and added to the phonon's other rates. A rate that is given for a frequency is a weighted mean over the phonons within about 12% of it, each scaled to it as the fourth power (or within about 20% and as the square, for the pure crystal's). So near a sharp resonance it can be far from the rate at that very frequency. Mass and bonds interfere, so their separate parts don't add up to the whole. A resonance here is a frequency at which one scattering channel's phase shift rises through an odd multiple of π/2, where that channel scatters as strongly as it can. It may be sharp or very broad, and is counted only if the shift goes on by at least 0.1π before it falls back. The shifts are found with the crystal's spectrum smoothed over about 0.2% of its highest frequency, so a resonance that needs a sharper feature of that spectrum, such as a flat band's edge, isn't counted. In 200 tests on coarser grids of frequencies and wavevectors, 96% gave the same result within 3%. In the others the lowest resonance moved by up to 60%, or was found on only one grid.", "The pure crystal was relaxed in each method, at 0 K and with no thermal expansion. HSE06's was relaxed in r²SCAN with the hybrid's change in the forces and stress added, as found in a supercell of 80 atoms.", "Its harmonic force constants come from moving each atom by ±0.02 Å, in r²SCAN in a supercell of 160 atoms. HSE06's and PBEsol's are those, plus the method's own difference from r²SCAN in 80 atoms. Each supercell has one k-point, away from Γ, and a cutoff of 420 eV. The dipoles' long-range part has VASP's Born charges in PBEsol, and the electronic permittivity in r²SCAN from our DFT code. It's multiplied by 1.01 in HSE06 and 0.92 in PBEsol, as fitted to their distant force constants.", "Its third- and fourth-order constants were fitted to the forces in small, randomly shaken supercells, in r²SCAN and in PBEsol. HSE06 has no fit of its own. It takes r²SCAN's, with the third order multiplied by 0.99, the ratio of the two methods' cubic forces in one shaken supercell.", "The conductivity is the lattice's alone, with three-phonon, four-phonon and natural isotope scattering, and is a mean over directions unless one is named. Relaxation times were summed over a mesh of 2,535 wavevectors, except in the three lowest branches, which our own script summed over 6,000 distinct ones that crowd towards Γ. There the three- and four-phonon rates are interpolated, with the three-phonon ones near Γ calculated on meshes two and four times as fine. For longer waves than were calculated, both are taken to fall as the square of the frequency. What the full solution of the Boltzmann equation adds to the relaxation times' result was taken from a mesh of 441 wavevectors, and the tunnelling between branches was added."], "known_error": "This method missed our pass mark against measurements at 300 K. For 11 impurities that give few free carriers, r²SCAN's added thermal resistivity is typically off by a factor of 1.6, either way, where the mark was 1.5. The worst three are off by 2.5 to 3, and the conductivity itself typically by 22%. Of 21 pairs of their samples that differ clearly, 15 are in the right order. A twelfth impurity gave no result. No oxide is in that check. It's much worse for dopants that give free carriers. For five in Si, 3C-SiC and GaN, the measured added resistivity is typically four times r²SCAN's, and can be far more, probably because the carriers' own scattering is left out. So these values aren't those of a crystal with that many free carriers. The change in the force constants is cut off beyond the nearest atoms, in every method alike. Against r²SCAN's own forces for a frozen sound wave, on ten dopants, that put the bonds' part of the scattering off by about 10% in the middle of the acoustic band, and by a typical factor of 1.5 (2.7 at worst) at the lowest frequencies tested, either way. Against published calculations of 12 defects, r²SCAN's added resistivity is within 40% for nine. For three shallow dopants it's about two to four times smaller than theirs, which we haven't explained."}, "results": {"r²SCAN": {"mean_conductivity_at_300_K_without_free_carriers_W_per_m_K": {"pure": 38.8, "1e17 per cm³": 38.8, "1e18 per cm³": 38.4, "1e19 per cm³": 35.8, "1e20 per cm³": 25.5, "1e21 per cm³": 11.3}, "defects_per_cm3_that_lower_it_by": {"a tenth": 1.4e+19, "half": 2.4e+20}, "with_1e20_defects_per_cm3": {"fall_at_300_K_percent": 34, "added_thermal_resistivity_at_300_K_m_K_per_kW": 13, "conductivity_at_300_K_with_part_of_the_scattering_W_per_m_K": {"the change of mass alone": 28.9, "the change of the bonds alone": 30.1}, "other_conductivities_W_per_m_K": {"across c, at 300 K": {"pure": 38.9, "with_defects": 25.8}, "along c, at 300 K": {"pure": 38.7, "with_defects": 24.9}, "at 200 K": {"pure": 76.0, "with_defects": 39.1}, "at 400 K": {"pure": 26.5, "with_defects": 19.5}, "at 600 K": {"pure": 16.7, "with_defects": 13.7}, "with boundaries that limit free paths to 20 nm, at 300 K": {"pure": 13.3, "with_defects": 10.4}, "with boundaries that limit free paths to 100 nm, at 300 K": {"pure": 22.5, "with_defects": 15.4}, "with boundaries that limit free paths to 1000 nm, at 300 K": {"pure": 32.2, "with_defects": 20.3}}, "below_which_half_of_the_heat_is_carried_by_relaxation_times_at_300_K": {"frequency_THz": {"pure": 5.1}, "free_path_nm": {"pure": 53}}, "mean_scattering_rates_of_phonons_at_300_K_per_ns": {"2 THz": {"by_the_defects": 4.0, "by_their_mass_alone": 1.8, "by_their_bonds_alone": 0.81, "in_the_pure_crystal": 33}, "3 THz": {"by_the_defects": 270, "by_their_mass_alone": 19, "by_their_bonds_alone": 4.7, "in_the_pure_crystal": 75}, "4 THz": {"by_the_defects": 390, "by_their_mass_alone": 230, "by_their_bonds_alone": 20, "in_the_pure_crystal": 130}, "6 THz": {"by_the_defects": 130, "by_their_mass_alone": 120, "by_their_bonds_alone": 180, "in_the_pure_crystal": 260}, "8 THz": {"by_the_defects": 150, "by_their_mass_alone": 75, "by_their_bonds_alone": 170, "in_the_pure_crystal": 360}, "12 THz": {"by_the_defects": 190, "by_their_mass_alone": 43, "by_their_bonds_alone": 180, "in_the_pure_crystal": 350}}}, "lowest_resonance": {"frequency_THz": 3.0}, "the_guest's_neighbours": [{"to": "3 O", "distance_Å": 2.06, "stretching_constant_eV_per_Å2": 15.3}, {"to": "3 O", "distance_Å": 2.34, "stretching_constant_eV_per_Å2": 3.6}], "Al's_neighbours_in_the_pure_crystal": [{"to": "3 O", "distance_Å": 1.85, "stretching_constant_eV_per_Å2": 6.7}, {"to": "3 O", "distance_Å": 1.97, "stretching_constant_eV_per_Å2": 1.5}], "principal_stiffnesses_against_moving_that_atom_alone_eV_per_Å2": {"Ce": [17.0, 36.0, 36.0], "Al in the pure crystal": [20.3, 23.0, 23.0]}}, "HSE06": {"mean_conductivity_at_300_K_without_free_carriers_W_per_m_K": {"pure": 36.7, "1e17 per cm³": 36.6, "1e18 per cm³": 36.3, "1e19 per cm³": 33.8, "1e20 per cm³": 24.3, "1e21 per cm³": 10.8}, "defects_per_cm3_that_lower_it_by": {"a tenth": 1.4e+19, "half": 2.5e+20}, "with_1e20_defects_per_cm3": {"fall_at_300_K_percent": 34, "added_thermal_resistivity_at_300_K_m_K_per_kW": 14, "conductivity_at_300_K_with_part_of_the_scattering_W_per_m_K": {"the change of mass alone": 27.6, "the change of the bonds alone": 28.4}, "other_conductivities_W_per_m_K": {"across c, at 300 K": {"pure": 36.7, "with_defects": 24.5}, "along c, at 300 K": {"pure": 36.6, "with_defects": 23.7}, "at 200 K": {"pure": 71.3, "with_defects": 37.0}, "at 400 K": {"pure": 25.2, "with_defects": 18.6}, "at 600 K": {"pure": 15.9, "with_defects": 13.1}, "with boundaries that limit free paths to 20 nm, at 300 K": {"pure": 12.9, "with_defects": 10.2}, "with boundaries that limit free paths to 100 nm, at 300 K": {"pure": 21.5, "with_defects": 14.8}, "with boundaries that limit free paths to 1000 nm, at 300 K": {"pure": 30.5, "with_defects": 19.5}}, "below_which_half_of_the_heat_is_carried_by_relaxation_times_at_300_K": {"frequency_THz": {"pure": 5.1}, "free_path_nm": {"pure": 51}}, "mean_scattering_rates_of_phonons_at_300_K_per_ns": {"2 THz": {"by_the_defects": 4.7, "by_their_mass_alone": 1.9, "by_their_bonds_alone": 0.93, "in_the_pure_crystal": 35}, "3 THz": {"by_the_defects": 280, "by_their_mass_alone": 20, "by_their_bonds_alone": 5.6, "in_the_pure_crystal": 80}, "4 THz": {"by_the_defects": 390, "by_their_mass_alone": 250, "by_their_bonds_alone": 26, "in_the_pure_crystal": 140}, "6 THz": {"by_the_defects": 140, "by_their_mass_alone": 110, "by_their_bonds_alone": 180, "in_the_pure_crystal": 280}, "8 THz": {"by_the_defects": 160, "by_their_mass_alone": 72, "by_their_bonds_alone": 170, "in_the_pure_crystal": 380}, "12 THz": {"by_the_defects": 190, "by_their_mass_alone": 42, "by_their_bonds_alone": 180, "in_the_pure_crystal": 380}}}, "lowest_resonance": {"frequency_THz": 2.9}, "the_guest's_neighbours": [{"to": "3 O", "distance_Å": 2.05, "stretching_constant_eV_per_Å2": 15.4}, {"to": "3 O", "distance_Å": 2.34, "stretching_constant_eV_per_Å2": 3.3}], "Al's_neighbours_in_the_pure_crystal": [{"to": "3 O", "distance_Å": 1.85, "stretching_constant_eV_per_Å2": 6.4}, {"to": "3 O", "distance_Å": 1.97, "stretching_constant_eV_per_Å2": 1.4}], "principal_stiffnesses_against_moving_that_atom_alone_eV_per_Å2": {"Ce": [16.9, 36.3, 36.3], "Al in the pure crystal": [19.9, 22.7, 22.7]}}, "PBEsol": {"mean_conductivity_at_300_K_without_free_carriers_W_per_m_K": {"pure": 35.9, "1e17 per cm³": 35.9, "1e18 per cm³": 35.5, "1e19 per cm³": 33.1, "1e20 per cm³": 23.9, "1e21 per cm³": 10.6}, "defects_per_cm3_that_lower_it_by": {"a tenth": 1.4e+19, "half": 2.6e+20}, "with_1e20_defects_per_cm3": {"fall_at_300_K_percent": 34, "added_thermal_resistivity_at_300_K_m_K_per_kW": 14, "conductivity_at_300_K_with_part_of_the_scattering_W_per_m_K": {"the change of mass alone": 26.9, "the change of the bonds alone": 27.9}, "other_conductivities_W_per_m_K": {"across c, at 300 K": {"pure": 36.1, "with_defects": 24.2}, "along c, at 300 K": {"pure": 35.5, "with_defects": 23.1}, "at 200 K": {"pure": 69.5, "with_defects": 36.4}, "at 400 K": {"pure": 24.7, "with_defects": 18.3}, "at 600 K": {"pure": 15.6, "with_defects": 12.8}, "with boundaries that limit free paths to 20 nm, at 300 K": {"pure": 12.7, "with_defects": 10.1}, "with boundaries that limit free paths to 100 nm, at 300 K": {"pure": 21.2, "with_defects": 14.7}, "with boundaries that limit free paths to 1000 nm, at 300 K": {"pure": 29.9, "with_defects": 19.2}}, "below_which_half_of_the_heat_is_carried_by_relaxation_times_at_300_K": {"frequency_THz": {"pure": 5.0}, "free_path_nm": {"pure": 49}}, "mean_scattering_rates_of_phonons_at_300_K_per_ns": {"2 THz": {"by_the_defects": 5.3, "by_their_mass_alone": 2.2, "by_their_bonds_alone": 0.94, "in_the_pure_crystal": 36}, "3 THz": {"by_the_defects": 260, "by_their_mass_alone": 24, "by_their_bonds_alone": 5.7, "in_the_pure_crystal": 81}, "4 THz": {"by_the_defects": 350, "by_their_mass_alone": 290, "by_their_bonds_alone": 27, "in_the_pure_crystal": 140}, "6 THz": {"by_the_defects": 130, "by_their_mass_alone": 99, "by_their_bonds_alone": 170, "in_the_pure_crystal": 280}, "8 THz": {"by_the_defects": 150, "by_their_mass_alone": 70, "by_their_bonds_alone": 160, "in_the_pure_crystal": 360}, "12 THz": {"by_the_defects": 180, "by_their_mass_alone": 39, "by_their_bonds_alone": 170, "in_the_pure_crystal": 380}}}, "lowest_resonance": {"frequency_THz": 2.8}, "the_guest's_neighbours": [{"to": "3 O", "distance_Å": 2.06, "stretching_constant_eV_per_Å2": 14.7}, {"to": "3 O", "distance_Å": 2.34, "stretching_constant_eV_per_Å2": 3.3}], "Al's_neighbours_in_the_pure_crystal": [{"to": "3 O", "distance_Å": 1.86, "stretching_constant_eV_per_Å2": 6.4}, {"to": "3 O", "distance_Å": 1.97, "stretching_constant_eV_per_Å2": 1.6}], "principal_stiffnesses_against_moving_that_atom_alone_eV_per_Å2": {"Ce": [16.0, 34.1, 34.1], "Al in the pure crystal": [19.0, 21.7, 21.7]}}}, "agreement": "At 300 K, 1e20 of these defects per cm³ lower the mean conductivity by 34% in r²SCAN, 34% in HSE06 and 34% in PBEsol. So the methods agree closely on the added resistivity, whose largest value is 1.04 times the smallest. Beside that of the Al that it replaces, the guest's mean stiffness is 34% higher in r²SCAN, 37% higher in HSE06 and 35% higher in PBEsol. In every method the changes of mass and of the bonds scatter about equally. The lowest resonance is at 3.0 THz in r²SCAN, 2.9 THz in HSE06 and 2.8 THz in PBEsol.", "structure": {"host": {"cell_in_Å": {"r²SCAN": {"a": 4.754, "c": 12.98}, "HSE06": {"a": 4.751, "c": 12.973}, "PBEsol": {"a": 4.773, "c": 13.008}}, "sites_in_r²SCAN": [["Al", "12c", 0.0, 0.0, 0.1482], ["O", "18e", 0.3063, 0.0, 0.25]], "starting_structure": "a measured one from the Crystallography Open Database"}, "the_guest's_place_in_r²SCAN_as_fractions_of_the_cell": [0.0, 0.0, 0.116], "nearby_atoms_in_r²SCAN_in_Å_from_the_guest_with_x_along_a_and_y_in_the_plane_of_a_and_b": [["Ce", 0.0, 0.0, 0.0], ["O", 1.09, 1.7, -0.44], ["O", -2.01, 0.09, -0.44], ["O", 0.93, -1.79, -0.44], ["O", 1.52, 0.05, 1.78], ["O", -0.81, 1.29, 1.78], ["O", -0.72, -1.34, 1.78], ["O", -0.88, -1.34, -2.48], ["O", -0.72, 1.44, -2.48], ["O", 1.61, -0.09, -2.48], ["Al", -2.47, 1.41, 0.94], ["Al", 0.02, -2.85, 0.94], ["Al", 2.46, 1.44, 0.94], ["Al", 0.0, 0.0, 3.04], ["O", -1.64, 2.6, -0.41], ["O", 3.08, 0.12, -0.41], ["O", -1.43, -2.73, -0.41], ["Al", -2.47, -1.45, -1.31], ["Al", -0.02, 2.86, -1.31], ["Al", 2.49, -1.41, -1.31]]}, "notes": {"on all the methods": ["These values are for this defect alone, spread at random, with no clusters or precipitates. The higher concentrations may be far more than the crystal can dissolve.", "A charged defect comes with free carriers or with other defects that balance its charge, and their own scattering is left out, as is any heat that carriers conduct. For a shallow dopant, the free carriers can scatter more than the dopant does.", "The charge's pull on the ions is included only within the supercell. In 16 tests in r²SCAN, carrying it on to 11 Å by Coulomb's law typically raised the added resistivity by about 10% (from −4 to +21%), so it's probably a little low here, unless other charges screen that pull. The rates at the lowest frequencies typically rose by half, and at most nearly threefold, while some others fell. In 56 more tests it moved the lowest resonance by over 10% in about a tenth, and at most by a factor of two.", "Spin–orbit coupling is left out.", "In r²SCAN, the added resistivity at 1e20 per cm³ changes by 0.35% without the finest mesh of wavevectors, by relaxation times, and by 15% if the second neighbours' own force constants come from the strain alone.", "One of the pure crystal's shear moduli can be found from its long waves in two ways, which elasticity requires to agree. As speeds of sound, they differ by 7% in r²SCAN, probably from errors in the supercell's most distant force constants. ", "The pure crystal's own force constants and scattering rates were calculated once beforehand, in 304 core-hours, which the runs below leave out.", "VASP prints its BRMIX warning once in a charged cell's first, rough run, since that starts from neutral atoms' density. That one is harmless."]}, "run_times": ["r²SCAN relaxation in VASP, 2 runs (80 to 160 atoms): 830 to 1,189 s each on 16 vCPUs (AMD EPYC, Intel Xeon).", "r²SCAN force constants in VASP, 4 runs (80 to 160 atoms): 1,770 to 4,888 s each on 16 vCPUs (AMD EPYC, Intel Xeon).", "the change in the force constants, and the supercell's stability, 4 runs: 2 s each on 4 vCPUs (AMD EPYC, Intel Xeon).", "the T-matrix, and the Boltzmann equation in phono3py, 3 runs: 167 to 285 s each on 16 vCPUs (AMD EPYC, Intel Xeon).", "the scattering's phase shifts, for any resonances, 3 runs: 61 to 89 s each on 16 vCPUs (Intel Xeon).", "HSE06 relaxation in VASP (80 atoms): 971 s on 16 vCPUs (AMD EPYC).", "HSE06 force constants in VASP, 2 runs (80 atoms): 3,008 to 3,351 s each on 16 vCPUs (AMD EPYC, Intel Xeon).", "PBEsol relaxation in VASP (80 atoms): 311 s on 16 vCPUs (AMD EPYC).", "PBEsol force constants in VASP (80 atoms): 1,448 s on 16 vCPUs (AMD EPYC)."]}